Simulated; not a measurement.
{"formula": "Cu4GaGe", "space_group": "Imma", "property": "optical response and colour of a metal", "method": {"name": "r²SCAN", "program": "dft", "known_error": "In our tests on 21 metals, its reflectance near 633 nm missed the measured one by 4 percentage points in the median, but by 19 to 28 in copper, TiN and AuAl₂, and in an earlier test by 38 in VN."}, "notes": ["The spectrum is that of independent particles, without local fields or spin–orbit coupling. The free electrons' damping isn't calculated, but taken as 0.1 eV. The transitions between bands are smeared by 0.1 eV, and their lifetimes, which would smooth peaks and dips, are left out.", "A reflectance is a flat surface's at normal incidence, and the colour is that of its mirror reflection in daylight. They and ε are means over polarisations. The film is free-standing and has that mean ε, and the sunlight is AM1.5G. The sphere is far smaller than the wavelength, and a value for a range is a mean over photon energy. The dip is the lowest clear local minimum from 390 to 750 nm, and its place is only rough.", "r²SCAN puts the filled d bands of Cu too high, so any transitions from them begin too low, in a true metal by some tenths of an eV.", "The lowest plasmon is taken as the first energy at which ε₁ rises through zero with an ε₂ under 2, or under 5 if that zero is sharp. The strongest peak of energy loss can lie far higher. Over 8 eV ε₁ often grazes zero, so the plasmon can be many eV wide, and another zero could have counted. Its energy hasn't been tested against measurement."], "values": {"unscreened_plasma_energy_of_free_electrons_eV": 5.65, "least_unscreened_plasma_energy_over_polarisations_eV": 4.64, "polarisation_of_plasmon_and_onset": "along a", "lowest_plasmon_eV": 15.55, "interband_onset_eV": null, "reflectance_percent": {"450 nm": 59, "550 nm": 60, "633 nm": 67, "650 nm": 70}, "permittivity_at_633_nm": {"ε1": -12, "ε2": 16}, "dip_in_reflectance": {"wavelength_nm": 500, "reflectance_percent": 57}, "interband_ε2": {"0.5 eV": 83, "0.75 eV": 65, "1 eV": 63, "1.25 eV": 46, "1.5 eV": 34, "2 eV": 16, "3 eV": 16, "5 eV": 7.5}, "plasmonic_quality_−ε1/ε2_at_633_nm": 0.74, "colour_CIELAB": {"L*": 82, "a*": 4, "b*": 2, "C*": 5}, "sunlight_absorbed_by_an_opaque_piece_percent": 30, "daylight_through_a_10_nm_film_percent": 24, "width_of_hyperbolic_range_eV": 0.0, "absorption_of_a_small_sphere_in_water_um2_per_um3": {"400 to 700 nm": 14, "700 to 1350 nm": 2.8}, "mean_interband_ε2_from_800_to_2500_nm": 57}, "structure": {"cell": {"a": 4.242, "b": 15.528, "c": 4.687}, "sites": [["Cu", "8h", 0, 0.0876, 0.4349], ["Cu", "8h", 0, 0.1657, 0.9185], ["Ga", "4e", 0, 0.25, 0.4343], ["Ge", "4a", 0, 0, 0]], "relaxed_in": "r²SCAN", "starting_structure": "a calculated one from the Alexandria database"}, "ground_state": {"method": "r²SCAN", "program": "dft", "energy_above_hull_meV_per_atom": 74, "magnetic_order": "none"}, "notes_on_the_results": {"notes": ["The free electrons' plasma energy is 5.65 eV (7.0 along a, 5.0 along b and 4.6 along c). The plasmon is given for light polarised along a, where the crystal conducts best. With the transitions between bands, the lowest plasmon lies at 15.55 eV, where that polarisation's ε₁ rises through zero and ε₂, with the free electrons' part, is 0.93.", "For light polarised along a, the ε₂ of the transitions between bands is already over 1 at 0.3 eV, the lowest energy that is looked at, so no onset is given. A clear window, in which it stays under 1 just above the plasmon, is looked for only where the plasmon lies under 5 eV.", "At 633 nm, by axis, ε is −16 + 14i along a, −5.4 + 14i along b and −15 + 21i along c. Depending on the polarisation, it reflects 75% along a, 57% along b and 70% along c, a contrast of 18 points.", "The absorption of a small sphere of it in water has no strong, clear peak between 0.5 and 5 eV, but rises to 71 μm² per μm³ by 5 eV. The sphere's plasmon needs ε₁ near −3.5 and a small ε₂.", "From 2.27 eV to 2.78 eV, ε₁ is negative for one polarisation and positive for another, and that is the widest of several such stretches. But to count as hyperbolic it has to be larger in size than ε₂ in both, and no such range is 0.05 eV wide. Within that stretch it comes nearest at 2.52 eV, where ε is −6.3 + 14i along a, 3.7 + 18i along b and −9.7 + 20i along c."]}, "run_times": {"this_property": ["r²SCAN single point with independent-particle optics (12 atoms, 392 k-points, 196-point k-mesh for the optics, 154 bands, k·p interpolation between the k-points): 2.6 min on 4 vCPUs (Intel Xeon)."]}}